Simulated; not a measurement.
{"material": "amorphous La₇₉Si₂₁ oxynitride with 41% N", "family": "amorphous high-κ oxides", "design": {"base": "La", "second": "Si", "second_percent": 21, "third": null, "third_percent": 0, "fourth": null, "fourth_percent": 0, "nitrogen": 41}, "nominal_atomic_percent": {"La": 33.88, "N": 23.42, "O": 33.7, "Si": 9.01}, "method": "One cell of this glass, which learned potentials quenched from the melt and DFT then relaxed. One cell's values scatter about the glass's. Springs kept the hot anions from pairing. So fast a quench leaves more disorder than a real glass has, and the composition may really crystallise or unmix. VASP then calculated the cells in r²SCAN+rVV10 at one k-point, without spin. A cell counts as relaxed if no force is over 0.15 eV/Å. A learned potential proposes how the ions follow a strain or a field, and directions in which it slides are pinned. That can leave one cell's modulus a fifth too high. The moduli are Voigt's averages, an upper bound. Neighbours are counted within 1.32 times the cation's usual distance to its three nearest anions, and their means are over the cations. The mean bond length averages each kind of bond's median. The formation energy is from the elements' crystals and molecules, whose runs had their own cutoff and k-meshes, with no correction. The electrons' responses are plain r²SCAN's. The spectrum is of independent electrons on a finer mesh, with the empty bands raised by HSE06's shift. Tauc's line is fitted where α is 30,000 to 200,000 per cm, and no gap is given where it ends well below the cells' lowest transitions. The index is at 633 nm, from ε∞ in a finite field, with that spectrum's dispersion.", "check_against_measurements": {"summary": "Against measurements on dense films and bulk glasses of oxides and oxynitrides, this method's mean error, and its root-mean-square error in a change, were: density 1% low and 5% (45 cases); Young's modulus 18% low and 21% (29 cases); index 1% high and 3% (34 cases); dielectric constant κ 3% low and 37% (76 cases); Tauc gap 13% low and 23% (31 cases, and 1 with no value). Over amorphous materials of all sorts, they were 1% high and 2% for 50 bond lengths, and 1% high and 13% for 53 coordination numbers. No formation energy or thermal conductivity was compared.", "properties": {"density": {"bar": "met", "least_change_taken_as_resolved": "12%"}, "Young's modulus": {"bar": "missed, with an error in a change of 21% (23% among films), against a bar of 11% and 64% for predicting no change", "least_change_taken_as_resolved": "26%"}, "refractive index": {"bar": "missed, with an error in a change of 4.1% among films, against a bar of 3.5% and 19% for predicting no change", "least_change_taken_as_resolved": "7%"}, "dielectric constant κ": {"bar": "missed, with an error in a change of 37% (45% among films), against a bar of 15% and 90% for predicting no change", "least_change_taken_as_resolved": "57%"}, "Tauc gap": {"bar": "missed, with an error in a change of 23%, against a bar of 9% and 39% for predicting no change", "least_change_taken_as_resolved": "26%"}, "mean bond length": {"bar": "missed, with an error in a change of 2.7% among films, against a bar of 2% and 22% for predicting no change", "least_change_taken_as_resolved": "4%"}, "mean coordination number": {"bar": "missed, with an error in a change of 13% (15% among films), against a bar of 10% and 69% for predicting no change", "least_change_taken_as_resolved": "17%"}}}, "known_limit": "In the comparison with measurements, five of nine films with much La or Zr had a calculated κ of 1.6 to 1.8 times the measured one, though two of LaLuO₃ had a third too little. So a rise in κ that comes from adding either may not be real.", "atoms_in_the_cell": {"La": 33, "N": 23, "O": 33, "Si": 9}, "density_g_per_cm3": 5.811, "youngs_modulus_gpa": 73.918, "mean_coordination": 5.786, "mean_bond_length_angstrom": 2.39, "formation_energy_ev_per_atom": -2.659, "static_dielectric_constant": 23.936, "refractive_index": 2.272, "tauc_gap_ev": 3.061, "bulk_modulus_gpa": 87.559, "shear_modulus_gpa": 27.19, "electronic_dielectric_constant": 4.867, "hse06_gap_between_levels_at_gamma_ev": 3.151, "failures": [], "structure_from_the_learned_potential": {"cubic_cell_side_angstrom": 11.849, "positions_angstrom": {"La": [[6.232, 2.995, 10.921], [4.443, 6.12, 9.105], [7.706, 4.346, 2.525], [11.455, 0.254, 6.665], [2.509, 3.044, 11.237], [9.691, 9.046, 10.093], [5.543, 6.247, 0.875], [8.116, 5.918, 10.082], [3.593, 11.431, 0.49], [11.191, 9.659, 4.064], [8.762, 9.405, 6.826], [0.879, 4.063, 8.387], [7.918, 3.472, 7.401], [0.674, 5.202, 2.749], [9.651, 7.859, 1.613], [8.578, 0.016, 0.999], [3.007, 10.691, 5.069], [3.918, 3.28, 2.489], [6.298, 9.38, 11.251], [8.42, 0.331, 9.008], [3.181, 1.111, 8.152], [5.216, 9.461, 7.899], [8.234, 0.683, 4.763], [6.565, 9.104, 3.326], [10.334, 3.046, 11.237], [0.447, 6.873, 10.949], [0.965, 0.952, 2.795], [11.091, 3.409, 5.437], [3.484, 6.247, 5.258], [3.041, 8.202, 2.527], [1.258, 8.759, 7.857], [0.214, 11.542, 9.985], [9.013, 6.43, 4.826]], "N": [[4.898, 6.864, 6.89], [6.728, 0.439, 11.228], [6.64, 4.825, 5.497], [10.048, 5.014, 6.945], [10.087, 4.371, 3.402], [4.458, 11.537, 6.744], [6.028, 3.049, 3.386], [3.943, 3.649, 5.242], [10.972, 7.619, 6.28], [5.043, 8.786, 1.415], [4.672, 10.68, 9.942], [1.656, 8.218, 5.17], [2.724, 1.527, 1.248], [10.318, 10.858, 8.402], [10.558, 1.619, 3.722], [7.247, 11.265, 6.618], [0.824, 8.116, 1.212], [6.662, 5.296, 8.292], [6.094, 7.078, 10.689], [10.081, 6.909, 11.444], [6.026, 1.121, 8.579], [4.451, 4.139, 0.217], [6.331, 2.008, 5.979]], "O": [[9.506, 7.337, 8.49], [2.915, 1.205, 4.397], [11.653, 3.071, 1.577], [0.764, 11.307, 4.806], [11.23, 10.447, 1.741], [7.461, 7.313, 6.34], [2.967, 4.158, 8.993], [0.922, 5.557, 5.292], [3.226, 8.159, 8.653], [9.71, 1.912, 6.732], [1.594, 11.19, 7.848], [10.072, 0.752, 10.94], [8.503, 3.251, 9.802], [0.437, 4.4, 10.713], [1.613, 2.441, 6.46], [4.191, 1.388, 10.5], [0.166, 8.945, 9.905], [7.501, 11.238, 2.916], [9.915, 10.912, 5.442], [1.07, 1.831, 9.449], [7.57, 6.773, 2.467], [1.511, 3.249, 3.94], [4.448, 8.929, 4.322], [9.113, 2.534, 1.486], [11.359, 7.054, 3.718], [0.174, 6.37, 8.443], [7.592, 9.736, 9.106], [3.012, 5.794, 2.799], [8.962, 8.634, 4.052], [1.408, 10.673, 11.802], [8.569, 9.555, 0.387], [1.989, 10.388, 2.363], [7.359, 4.681, 0.234]], "Si": [[0.822, 9.805, 1.226], [10.335, 2.844, 2.594], [0.364, 7.121, 5.191], [5.699, 3.351, 5.067], [5.969, 0.563, 6.885], [5.47, 0.319, 10.019], [10.596, 6.509, 7.562], [6.397, 6.068, 6.746], [2.575, 2.643, 5.108]]}}, "structure_relaxed_by_dft": {"cubic_cell_side_angstrom": 11.757, "positions_angstrom": {"La": [[6.098, 2.914, 10.67], [4.391, 5.867, 9.255], [7.738, 4.276, 2.287], [11.417, 0.406, 6.487], [2.41, 2.986, 11.193], [9.642, 9.059, 9.963], [5.45, 6.139, 0.962], [8.087, 5.894, 10.072], [3.59, 11.276, 0.482], [11.301, 9.396, 4.081], [8.871, 9.412, 6.702], [1.226, 4.436, 8.087], [7.897, 3.543, 7.298], [0.676, 5.207, 2.31], [9.582, 7.896, 1.557], [8.396, 0.069, 0.898], [3.109, 10.686, 4.914], [3.903, 3.254, 2.441], [6.211, 9.249, 11.113], [8.367, 0.413, 8.892], [3.242, 1.284, 7.914], [5.578, 9.461, 7.531], [8.29, 0.773, 4.649], [6.558, 9.084, 3.268], [10.407, 2.991, 10.885], [0.486, 6.872, 10.813], [0.933, 0.897, 2.723], [11.018, 3.607, 5.225], [3.637, 6.166, 5.254], [3.029, 8.12, 2.611], [1.53, 8.679, 7.83], [0.249, 11.55, 9.828], [8.682, 6.38, 4.737]], "N": [[4.707, 7.012, 7.141], [6.49, 0.35, 11.095], [6.329, 5.039, 5.513], [9.679, 5.15, 6.564], [10.082, 4.357, 3.043], [4.497, 11.575, 6.498], [6.001, 3.219, 3.362], [3.879, 3.643, 5.25], [11.359, 7.444, 6.805], [4.968, 8.781, 1.442], [4.687, 10.353, 9.588], [1.757, 8.095, 5.171], [2.786, 1.433, 1.255], [10.283, 10.928, 8.243], [10.52, 1.672, 3.706], [7.269, 11.262, 6.519], [0.693, 8.018, 1.358], [6.573, 5.3, 8.305], [5.991, 6.965, 10.713], [9.912, 7.057, 11.323], [5.906, 1.118, 8.466], [4.435, 4.094, 0.124], [6.355, 2.132, 5.907]], "O": [[9.24, 7.348, 8.362], [2.832, 1.287, 4.319], [11.571, 2.709, 1.361], [0.849, 11.132, 4.768], [11.151, 10.402, 1.836], [7.223, 7.469, 6.359], [3.19, 3.692, 8.916], [1.26, 5.435, 5.842], [2.057, 6.593, 8.899], [9.636, 2.045, 6.518], [1.613, 11.319, 7.853], [9.955, 0.674, 10.806], [8.44, 3.03, 9.593], [0.951, 4.821, 0.042], [1.493, 2.522, 6.335], [3.946, 1.105, 10.284], [0.257, 8.964, 9.642], [7.423, 11.194, 2.896], [9.947, 10.869, 5.282], [0.514, 2.317, 9.6], [7.52, 6.741, 2.434], [1.488, 3.379, 3.803], [4.57, 8.843, 4.389], [9.002, 2.384, 1.414], [11.349, 6.673, 4.138], [11.014, 5.477, 8.929], [7.589, 9.697, 8.959], [3.152, 5.776, 2.715], [8.994, 8.547, 4.199], [1.327, 10.524, 11.687], [8.47, 9.535, 0.344], [2.002, 10.282, 2.328], [7.335, 4.534, 0.091]], "Si": [[0.783, 9.712, 1.248], [10.291, 2.745, 2.425], [0.557, 6.907, 5.474], [5.631, 3.459, 5.039], [5.984, 0.663, 6.746], [5.318, 0.165, 9.811], [10.32, 6.323, 7.639], [6.229, 6.19, 6.861], [2.476, 2.737, 5.0]]}}, "run_times": ["melt and quench on the learned potential PET-MAD-S 1.6 (with VASP's single points, to correct its pressure), 6 runs (98 to 100 atoms): 7,148 to 7,964 s each on 4 vCPUs (AMD EPYC).", "r²SCAN+rVV10 relaxation in VASP, 6 runs (98 to 100 atoms): 1,236 to 3,608 s each on 16 vCPUs (AMD EPYC).", "r²SCAN response to a field in VASP, 4 runs (98 atoms): 2,715 to 6,671 s each on 16 vCPUs (AMD EPYC, Intel Xeon).", "r²SCAN+rVV10 force constants in VASP, 4 runs (98 atoms): 1,264 to 3,011 s each on 16 vCPUs (AMD EPYC, Intel Xeon).", "r²SCAN+rVV10 elastic constants in VASP, 6 runs (98 to 100 atoms): 2,216 to 4,526 s each on 16 vCPUs (AMD EPYC, Intel Xeon).", "HSE06 levels in VASP, 4 runs (98 atoms): 466 to 678 s each on 16 vCPUs (AMD EPYC).", "r²SCAN optical spectrum in VASP, 4 runs (98 atoms): 1,289 to 1,708 s each on 16 vCPUs (AMD EPYC, Intel Xeon).", "r²SCAN response to a field in VASP (again, by damped steps, as the Born charges had missed their sum rule) (98 atoms): 5,976 s on 16 vCPUs (AMD EPYC)."]}